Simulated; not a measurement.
{"formula": "BiSb2Te3", "space_group": "P-3m1", "property": "vacancy", "of": {"defect": "Te vacancy", "site": ["Te", "2d", "1/3", "2/3", 0.061], "charge": 0}, "method": {"name": "r²SCAN+rVV10 supercell, relaxed in a fixed cell", "program": "dft", "known_error": "In 25 pure metals the vacancy's energy was 0.3 eV from the measured one on average and up to 1.1 eV off; no alloy or metallic compound was checked, and of magnetic compounds only two oxides, whose O vacancies were 0.3 and 0.9 eV too high."}, "notes": ["It is in a supercell of 84 atoms that repeats every 11.5 Å.", "In the compound the chemical potential of Te is at most its element's, and wherever it is lower, the vacancy costs less by as much.", "An element's sites are numbered in the order in which the structure lists them.", "The values leave out spin–orbit coupling."], "caution": "The crystal's structure or ground state is in some doubt; see the notes after the results.", "values": {"formation_energy_with_its_atom_put_in_its_element_eV": 1.63, "the_same_with_no_atom_moved_eV": 1.78, "element_as": "trigonal Te (space group P3_121)", "change_of_net_moment_muB": 0.0}, "structure": {"cell": {"a": 4.34, "c": 24.476}, "sites": [["Bi", "2c", 0, 0, 0.1322], ["Sb", "2d", "1/3", "2/3", 0.2963], ["Sb", "2d", "1/3", "2/3", 0.5309], ["Te", "2c", 0, 0, 0.3647], ["Te", "2d", "1/3", "2/3", 0.061], ["Te", "2d", "1/3", "2/3", 0.7833]], "relaxed_in": "r²SCAN+rVV10", "starting_structure": "a calculated one from the Open Quantum Materials Database"}, "ground_state": {"method": "r²SCAN+rVV10", "program": "dft", "energy_above_hull_meV_per_atom": 7, "magnetic_order": "none"}, "notes_on_the_results": {"notes": ["Of the sites that DFT relaxed, the cheapest is Te2.", "Relaxing moves the nearest atoms: 3 Bi by 0.16 Å inwards.", "A learned potential (PET-OMat) gave DFT its first guesses, and found no other low minimum by pushing the atoms around this vacancy. Also relaxed: Te1, 0.12 eV higher (its largest move is Sb's 0.52 Å and its shortest new contact is Sb–Sb at 3.40 Å); Te3, 0.19 eV higher (its largest move is Sb's 0.65 Å and its shortest new contact is Sb–Sb at 3.21 Å). Part of that comparison is only on the relaxation's coarser k-points.", "The remaining notes are on the crystal's structure and ground state.", "The ground state's bands, in r²SCAN+rVV10, touch or overlap only slightly, and that functional can close a real gap.", "Spin–orbit coupling takes the ground state's density of states at the Fermi level from 0.01 to 0.07 per eV per atom."]}, "run_times": {"this_property": ["The learned potential PET-OMat, relaxations of a supercell with a vacancy (83 atoms, 3 defect positions): 86 s on 16 vCPUs (AMD EPYC).", "r²SCAN+rVV10 relaxation in a fixed cell, 4 runs (83 atoms, 4 k-points): from 5 s (6 steps) to 8 s (11 steps) on one H100 GPU, summing to 28 s.", "r²SCAN+rVV10 relaxation in a fixed cell, 3 runs (4 k-points): from 61 s (84 atoms, 6 steps) to 4.7 min (83 atoms, 9 steps) on 16 vCPUs (AMD EPYC), summing to 8.3 min.", "r²SCAN+rVV10 single point, 8 runs (83 atoms): from 5 s (4 k-points, spin-polarised) to 9 s (24 k-points) on one H100 GPU, summing to 45 s.", "r²SCAN+rVV10 single point, 6 runs (83 atoms): from 64 s (4 k-points, spin-polarised) to 5.4 min (24 k-points) on 16 vCPUs, summing to 12 min.", "r²SCAN+rVV10 single point, 5 runs: from 9 s (12 atoms, 28 k-points) to 5.0 min (83 atoms, 4 k-points) on 4 vCPUs, summing to 9.5 min.", "Together these used 6.6 vCPU-hours and 73 s of an H100.", "Its runs, timed or not, include those on the perfect crystal, but not any shared ones behind its element's energy."]}}